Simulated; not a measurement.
{"formula": "NpPd3", "space_group": "Pm-3m", "property": "a calculation that gave no result", "of": {"calculation": "a search for hops corrected by DFT", "settings": {"ion": "Pd", "by": "interstitial", "directions": 1}}, "method": {"name": "a search for hops corrected by DFT, for the crystal as relaxed in r²SCAN", "program": "UPET 0.3.1, and the DFT code"}, "notes": ["The remaining notes are on the crystal's structure and ground state.", "A partly filled 5f shell has several states in r²SCAN, and a calculation can end in one that is up to 0.1 eV per atom above the lowest, with another gap and another ranking of the magnetic orders. In our tests, r²SCAN's volumes for metals with moments on uranium, plutonium or americium ran from 6% too small to 15% too large.", "The ground state's moments on neptunium are the spins alone, without the orbital moments that spin–orbit coupling brings. The real moments on neptunium, and their order, may be quite different, and in many such metals they vanish.", "DFT can miss strong correlation in the 5f bands of neptunium, so the real states at the Fermi level may be quite different.", "r²SCAN can give a metal moments that are too large, or that the real one lacks, and can choose the wrong order."], "caution": "The crystal's structure or ground state is in some doubt; see the notes after the results.", "structure": {"cell": {"a": 4.126}, "sites": [["Np", "1a", 0, 0, 0], ["Pd", "3c", 0, 0.5, 0.5]], "relaxed_in": "r²SCAN", "starting_structure": "a measured one from the Crystallography Open Database"}, "ground_state": {"method": "r²SCAN", "program": "dft", "energy_above_hull_meV_per_atom": 0, "magnetic_order": "antiferromagnetic"}, "notes_on_the_results": {"notes": ["No barrier is given for interstitial Pd, since a calculation of the supercell couldn't be completed. The search ran in the learned potential PET-OMat, in a supercell of 64 atoms that repeats every 11.7 Å, with the crystal's lattice held. The interstitial and its saddles were then relaxed again in a cell of 256 atoms (16.5 Å), whose energies are given. The interstitial can rest in several forms. Form A is at (0.50, 0.50, 0.50), with 6 Pd at 2.53 Å and 8 Np at 3.47 to 3.57 Å. Form B, which is as low, is a pair of Pd atoms 2.49 Å apart that share one Pd site. Energies are counted from the interstitial's lowest form. The interstitial's lowest hop is one from form A to form B, in which 2 atoms move together, by 1.23 and 0.81 Å, with its saddle at 0.00 eV. Of 2 candidate hops, 1 was followed to a saddle. The search dropped 1 of the 2 beforehand, for lying over about 5 eV halfway or for sliding to another resting place. As the potential relaxes them, without DFT, the hops that it followed to a saddle cross the crystal in all three directions at 0.00 eV. That figure doesn't count as a value. Every barrier, place, length and energy here, but the perfect crystal's, comes from structures that the learned potential relaxed and DFT didn't. In the supercell the potential has 0.07 eV for the saddle that limits its own easiest path, and on the same structures, with no atom moved, a second potential, MACE-MPA-0, has 0.11 eV.", "The remaining notes are on the crystal's structure and ground state.", "Spin–orbit coupling takes the ground state's density of states at the Fermi level from 0.41 to 1.03 per eV per atom. So large a change may come from a sharp peak, and is then unreliable."]}, "run_times": {"this_calculation": ["The learned potential PET-OMat, relaxations and nudged elastic bands for an interstitial's hops, then single points of the smaller cell in MACE-MPA-0 (65 atoms, at least 1 path, minima and saddles relaxed again with 257 atoms): 1.8 min on 16 vCPUs (AMD EPYC).", "The learned potential PET-OMat, finite-difference Hessian to precondition DFT's steps, 3 runs (65 atoms): 42 to 43 s each on 4 vCPUs (AMD EPYC), summing to 2.1 min.", "r²SCAN single point, unfinished (65 atoms, 4×4×4 k-mesh, spin-polarised): 6.7 h on 16 vCPUs (AMD EPYC).", "r²SCAN single point (65 atoms, 4×4×4 k-mesh, spin-polarised): 72 min on 16 vCPUs (AMD EPYC).", "r²SCAN single point, with its SCF unconverged, 4 runs (65 atoms, 4×4×4 k-mesh, spin-polarised): 70 min to 2.8 h each on 16 vCPUs (AMD EPYC), summing to 7.7 h.", "r²SCAN single point, out of memory, 2 runs (65 atoms, 4×4×4 k-mesh, spin-polarised): 3 s each on 32 vCPUs (AMD EPYC).", "Together these used 250 vCPU-hours."]}}